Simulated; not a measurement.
{"formula": "U2Am3O10", "space_group": "C2/m", "property": "band gap", "method": {"name": "HSE06, without phonons or spin–orbit coupling", "program": "our DFT code", "known_error": "In our tests on four magnetic dioxides of actinides, HSE06 missed the measured gap by 0.3 eV on average."}, "notes": ["The least direct gap is taken within one spin.", "With americium this gap may depend on the code: in our one test, of its diiodide, VASP's was 0.4 eV narrower than our DFT code's.", "HSE06 with spin–orbit coupling isn't set up here for magnets.", "Spin–orbit coupling, which is left out, splits a partly filled f shell, and may change this gap markedly.", "Coordinates of k are in the reciprocal axes of the conventional cell.", "The remaining notes are on the crystal's structure and ground state.", "Nearly all the compounds of Am from which the hull is built are copies of like elements' compounds, so a missing competing phase is likelier than usual.", "A partly filled 5f shell has several states in r²SCAN, and a calculation can end in one that is up to 0.1 eV per atom above the lowest, with another gap and another ranking of the magnetic orders. In our tests against measurement, r²SCAN bound trivalent americium too weakly, by about 0.8 eV for each Am atom, and tetravalent by 0.4. So it can make americium divalent where it really isn't.", "The ground state's moments on uranium and americium are the spins alone, without the orbital moments that spin–orbit coupling brings. The real moments on uranium and americium, and their order, may be quite different, or they may vanish.", "r²SCAN+U can choose the wrong magnetic order, or give one to a crystal that really has none."], "caution": "The crystal's structure or ground state is in some doubt; see the notes after the results.", "values": {"band_gap_eV": 0.09, "gap_type": "indirect", "valence_top_at": "zone-boundary point k = (0.5, 0.5, −0.5)", "conduction_bottom_at": "zone-boundary point k = (1, 0, 0)", "least_direct_gap_eV": 0.36, "least_direct_gap_at": "zone-boundary point k = (0.5, 0.5, −0.5)", "band_gap_with_spin_orbit_eV": null, "sizes_of_the_largest_moments_within_atomic_spheres_μB": {"Am": 5.42, "U": 0.74}}, "structure": {"cell": {"a": 11.914, "b": 5.408, "c": 8.463, "beta": 133.2}, "sites": [["U", "4i", 0.1979, 0, 0.7969], ["Am", "2a", 0, 0, 0], ["Am", "4i", 0.3993, 0, 0.5971], ["O", "4h", 0, 0.2346, 0.5], ["O", "8j", 0.1046, 0.249, 0.8931], ["O", "8j", 0.2042, 0.2574, 0.2911]], "relaxed_in": "r²SCAN+U (U = 1 eV on uranium)", "starting_structure": "a guess, made by putting other elements into another crystal's structure, with its cell estimated from like compounds, by learned potentials and a fit to DFT's volumes"}, "ground_state": {"method": "r²SCAN+U", "program": "our DFT code", "energy_above_hull_meV_per_atom": 8, "band_gap_eV": 0.0, "band_gap_with_spin_orbit_eV": 0.0, "magnetic_order": "ferromagnetic"}, "notes_on_the_results": {"notes": ["Both edges belong to the majority spin.", "The remaining notes are on the crystal's structure and ground state.", "r²SCAN puts the filled 5f levels of americium too high and the empty ones too low, which can close a gap, and then makes its magnetic order unreliable. Such salts are usually insulators, so the real crystal may well have a gap."]}, "run_times": {"this_property": ["Our DFT code, HSE06 single point with band energies, 4 runs (15 atoms, 75 k-points, spin-polarised): from 8.9 min (bands at 1 k-point) to 18 min (bands at 13 k-points) on 16 vCPUs (Intel Xeon), summing to 56 min.", "Our DFT code, PBEsol+U single point, 2 runs (15 atoms, 18 k-points, spin-polarised): 21 to 27 s each on 4 vCPUs (Intel Xeon).", "Our DFT code, PBEsol+U search for the lowest filling of the orbitals (15 atoms, 18 k-points, spin-polarised, light settings): 2.1 min on 4 vCPUs (Intel Xeon).", "Together these used 15 vCPU-hours."]}}